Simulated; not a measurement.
{"formula": "RbAgYBr5", "space_group": "C2/c", "property": "effective masses", "method": {"name": "r²SCAN+rVV10 without spin–orbit coupling or phonons, as the bare bands' conductivity masses, averaged over each edge's carriers at 300 K", "program": "The DFT code and BoltzTraP2 26.3.1", "known_error": "In our tests against HSE06 with spin–orbit coupling, r²SCAN's mean masses were 8% off for the electrons of 12 semiconductors and 13% off for the holes of nine, which were mostly too light."}, "notes": ["A carrier's mass is the harmonic mean over directions.", "The distance to the next band is the least at one k-point, among the states within 0.1 eV of the edge.", "A density-of-states mass gives the effective density of states at 300 K, and can lie under the conductivity mass where a band isn't parabolic.", "The remaining notes are on the crystal's structure and ground state.", "r²SCAN+rVV10 puts Cu's and Ag's filled d levels too high, so such a compound's gap is typically 1 to 2 eV too narrow, and can close."], "structure": {"cell": {"a": 8.934, "b": 12.568, "c": 10.269, "beta": 107.94}, "sites": [["Rb", "4e", 0, 0.3631, 0.25], ["Ag", "4e", 0, 0.6718, 0.25], ["Y", "4a", 0, 0, 0], ["Br", "4e", 0, 0.0885, 0.25], ["Br", "8f", 0.1207, 0.1961, 0.6037], ["Br", "8f", 0.1919, 0.4311, 0.9668]], "relaxed_in": "r²SCAN+rVV10", "starting_structure": "a calculated one from the Alexandria database"}, "values": {"electron_mass_mₑ": 0.73, "electron_masses_by_direction_mₑ": {"at 11° from the normal to the ab plane": 0.5, "along b": 0.79, "at 11° from a": 1.2}, "electron_density_of_states_mass_mₑ": 0.71, "effective_density_of_conduction_states_at_300_K_per_cm3": 1.5e+19, "conduction_bottom_at": "Γ", "distance_to_the_next_conduction_band_eV": 0.34, "hole_mass_mₑ": 2.1, "hole_masses_by_direction_mₑ": {"at 17° from a": 1.4, "at 17° from the normal to the ab plane": 2.7, "along b": 2.9}, "hole_density_of_states_mass_mₑ": 1.8, "effective_density_of_valence_states_at_300_K_per_cm3": 6.2e+19, "valence_top_at": "Γ", "distance_to_the_next_valence_band_eV": 0.12}, "ground_state": {"method": "r²SCAN+rVV10", "program": "dft", "energy_above_hull_meV_per_atom": 48, "magnetic_order": "none"}, "run_times": {"this_property": ["r²SCAN+rVV10 single point with band energies, 5 runs (16 atoms, 18 k-points): from 15 s (bands at 33 k-points) to 65 s (bands at 320 k-points) on 16 vCPUs, summing to 2.8 min.", "BoltzTraP2, band interpolation and Boltzmann transport (16 atoms, 7 bands, 455 irreducible k-points): 4 s on 4 vCPUs (Intel Xeon).", "Together these used 45 vCPU-minutes."]}}